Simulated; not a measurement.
{"formula": "V2MoS6", "space_group": "C2/m", "property": "orbital make-up of the electronic states", "method": {"name": "r²SCAN+rVV10, with Löwdin's projections of the states", "program": "our DFT code", "known_error": "In our tests on 61 crystals, our DFT code and VASP agreed within 0.05 eV on a centre and 1 point on a share nine times in ten, but another choice of orbitals often changes a share by 10 to 60% of itself, and typically moves a centre by 0.1 eV, or by 0.3 for an early metal's d and 0.7 for a metal's p."}, "notes": ["Our DFT code projects the states on free atoms' orbitals, made orthogonal by Löwdin's method, and our own script averages over energy, so counts and shares are approximate.", "A shell's centre is the mean energy of the middle 80% of its filled states, over all its element's atoms, and its marks are the means around their 10% and 90% points. Its count includes its share of the bonds, so a formally empty shell has one too.", "Energies are from the Fermi level, and states are counted down to −17 eV. A shell may have gaps between its marks, so its centre is a mean and needn't be a level. Weight in a distant band can pull a mark far out, and the centre too.", "Densities of states are of both spins, and are converged to about 5%, except beside narrow peaks and in dips. Those at the Fermi level are averaged over about 0.1 eV, so beside a steep edge they take in its tail.", "The rest of the states lies in shells that aren't named, such as most elements' outer s, or in no orbital, as between the atoms. Most metals' empty p shells aren't projected on, so their neighbours' counts and shares take in part of that weight.", "The remaining notes are on the crystal's structure and ground state.", "Without a U, r²SCAN+rVV10 can turn an insulating sulfide or selenide with moments into a metal, as r²SCAN did GaV₄S₈ in our tests, though most such metals had no gap in HSE06 either.", "r²SCAN+rVV10 can give a metal moments that are too large, or that the real one lacks, and can choose the wrong order."], "values": {"filled_shells": {"V 3d": {"electrons_per_atom": 3.8, "centre_eV": -2.81, "lower_mark_eV": -6.9, "upper_mark_eV": -0.4}, "Mo 4d": {"electrons_per_atom": 5.2, "centre_eV": -3.38, "lower_mark_eV": null, "upper_mark_eV": -0.5}, "S 3p": {"electrons_per_atom": 4.4, "centre_eV": -3.47, "lower_mark_eV": -5.6, "upper_mark_eV": -1.2}}, "states_at_the_fermi_level_per_eV_per_atom": 0.27, "mean_states_per_eV_per_atom_in_ranges_from_the_fermi_level": {"−1.5 to 0 eV": 0.52, "−0.3 to 0 eV": 0.4, "0 to 0.3 eV": 0.31, "0 to 1.5 eV": 0.6}, "shares_at_the_fermi_level_percent": {"V 3d": 43, "S 3p": 33, "Mo 4d": 21, "the rest": 3}, "states_at_the_fermi_level_per_eV_per_atom_of_its_element": {"V 3d": 0.52, "Mo 4d": 0.53, "S 3p": 0.13}}, "structure": {"cell": {"a": 15.209, "b": 3.187, "c": 7.07, "beta": 110.52}, "sites": [["V", "4i", 0.346, 0, 0.6932], ["Mo", "2a", 0, 0, 0], ["S", "4i", 0.1689, 0, 0.0823], ["S", "4i", 0.1733, 0, 0.5653], ["S", "4i", 0.502, 0, 0.7438]], "relaxed_in": "r²SCAN+rVV10", "starting_structure": "a calculated one from the Alexandria database"}, "ground_state": {"method": "r²SCAN+rVV10", "program": "our DFT code", "energy_above_hull_meV_per_atom": 112, "magnetic_order": "antiferromagnetic"}, "notes_on_the_results": {"notes": ["Part of Mo 4d lies far down, among the s bands, which pull its lower mark down to −8.5 eV, so that isn't given as a value.", "Within 1.5 eV of the Fermi level the density of states, per eV and atom and averaged over about 0.1 eV, is highest (0.95) at +1.10 eV. Within 1.5 eV of the Fermi level it is lowest (0.26) at +0.05 eV."]}, "run_times": {"this_property": ["Our DFT code, r²SCAN+rVV10 single point with density of states (18 atoms, 11×11×11 k-mesh, 21×21×21 k-mesh for the density of states, spin-polarised): 8.4 min on 16 vCPUs (AMD EPYC)."]}}